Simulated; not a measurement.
{"formula": "K5Nb(CN)8", "space_group": "I-4", "property": "refractive index and optical absorption", "method": {"name": "r²SCAN by independent particles, moved to HSE06's gap, without excitons, local fields, phonons or spin–orbit coupling", "program": "dft", "known_error": "In our tests on 54 crystals with direct gaps over 1.2 eV, it missed the refractive index measured below the gap by 3% on average, while Abbe numbers were about a quarter too high, and absorption near the edge was often only half the measured."}, "notes": ["The onsets share the error of HSE06's gap. In our tests on 150 semiconductors to which it gave 1 to 4 eV, HSE06 missed the measured gap by 0.3 eV on average, and was up to about 1 eV too narrow in ionic ones.", "Coordinates of k are in the reciprocal axes of the conventional cell.", "The remaining notes are on the crystal's structure and ground state.", "The gap in r²SCAN is typically 20 to 30% too narrow, by our tests."], "values": {"refractive_index_at_long_wavelengths": 1.8, "electronic_permittivity": 3.25, "refractive_index_at_589_nm": 1.88, "refractive_index_at_589_nm_by_polarisation": {"across c": 1.9, "along c": 1.82}, "birefringence_at_long_wavelengths": 0.044, "birefringence_at_589_nm": 0.077, "abbe_number": null, "onset_of_direct_absorption_at_1_per_μm_eV": 2.93, "onset_above_band_gap_eV": 0.26, "onset_of_direct_absorption_at_10_per_μm_eV": 3.3, "direct_absorption_at_589_nm_per_μm": 0, "efficiency_of_an_ideal_solar_cell_0.5_μm_thick_by_direct_absorption_percent": 4.9}, "structure": {"cell": {"a": 9.197, "c": 9.091}, "sites": [["K", "2a", 0, 0, 0], ["K", "8g", 0.1283, 0.2313, 0.6447], ["Nb", "2c", 0, 0.5, 0.25], ["C", "8g", 0.0341, 0.364, 0.0465], ["C", "8g", 0.0651, 0.274, 0.3077], ["N", "8g", 0.0471, 0.2963, 0.9387], ["N", "8g", 0.1006, 0.1536, 0.3303]], "relaxed_in": "r²SCAN", "starting_structure": "a measured one from the Crystallography Open Database"}, "ground_state": {"method": "r²SCAN", "program": "dft", "energy_above_hull_meV_per_atom": 141, "magnetic_order": "none"}, "notes_on_the_results": {"notes": ["Every transition is moved up by 0.72 eV, which makes the least direct gap 2.72 eV, as in HSE06. The band gap in HSE06 is 2.67 eV, and without phonons nothing is absorbed between the two.", "The transition across r²SCAN's least direct gap, at the zone-boundary point k = (1, 0, 0), is weak: its Kane energy 2|p|²/m is 0.01 eV, as a mean over polarisations (0.00 across c and 0.03 along c). The first transition at that point whose mean Kane energy is 1 eV or more lies 1.92 eV higher.", "Some polarisation reaches 1 per μm at 2.88 eV, and at 3.28 eV all of them do, a spread of 0.40 eV. By axis, it is first reached at 2.88 eV across c and 3.28 eV along c.", "Up to 10 eV, the mean ε₂, smoothed, has 5 peaks, of which the lowest in energy and the most prominent are 0.80 at 3.3 eV, 5.7 at 4.3 eV, 3.7 at 7.5 eV and 3.8 at 9.4 eV.", "The mean index rises by 0.0711 from 656 to 486 nm, for an Abbe number of 12.3, which doesn't count, since the crystal absorbs at or near those wavelengths.", "Sunlight (AM1.5G) offers 4.3 mA/cm² above the band gap of 2.67 eV, of which a film 500 nm thick on a mirror, with no reflection at its front, absorbs 2.3. With only the radiative loss of a perfect absorber with that gap, a film's efficiency would be 4.9%."]}, "run_times": {"this_property": ["HSE06 single point with band energies (22 atoms, 3×3×3 k-mesh, bands at 4 k-points): 40 s on 16 vCPUs (AMD EPYC).", "r²SCAN single point with independent-particle optics, 2 runs (22 atoms, 45 k-points): 32 s (1 k-point for the optics, 39 empty bands) and 6.0 min (82 empty bands) on 4 vCPUs (AMD EPYC).", "Together these used 37 vCPU-minutes."]}}